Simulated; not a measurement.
{"formula": "C13H14N6O2", "space_group": "P-1", "property": "relaxed structure and formation energy", "method": {"name": "r²SCAN+rVV10", "program": "dft", "known_error": "On molecular and organic crystals with hydrogen in our tests, none with a Hubbard U, it put 14 formation energies 0.1 eV per atom below their measured enthalpies, and made volumes 5% too small, on average. Its competing phases and elements may have used any of our builds. Put on one zero, their energies agreed within 0.13 meV per atom in nine of ten, but about one magnetic run in fifty ended in another state."}, "notes": ["The hull is built from a list of measured and predicted phases of these elements, in the same method. Most of those were relaxed by a learned potential and then loosely by DFT, which in a few left the potential's cell as it was.", "The formation energy leaves out zero-point energy, which matters with so much hydrogen, and in our tests those of compounds rich in N–H bonds lay 0.06 to 0.19 eV per atom below their measured enthalpies.", "The cohesive energy is relative to free atoms, and not to free molecules.", "An organic compound can lie far above the hull and still keep, since its bonds change only over high barriers.", "The groups are judged by their atoms' distances, and leave out bonds to metals.", "A label such as C1 counts that element's sites, in the structure's order.", "The formation energy is relative to graphite, H₂ molecules, O₂ molecules and N₂ molecules.", "Our list of phases has no other structure of this formula, so none was compared.", "In a crystal of molecules, the gap in r²SCAN+rVV10 was typically 35 to 45% narrower than by G₀W₀ in our tests."], "values": {"formation_energy_eV_per_atom": -0.097, "energy_above_hull_meV_per_atom": 248, "cohesive_energy_eV_per_atom": 4.88, "band_gap_eV": 3.13, "gap_is_direct": false, "least_direct_gap_eV": 3.24, "density_g_per_cm3": 1.5, "volume_Å3_per_atom": 9.05, "magnetic_order": "none", "covalent_groups_of_non_metals_per_formula_unit": {"C13H14N6O2": 1}, "dimensions_of_bonding": 0, "is_polar": false, "nearest_neighbours_Å": {"H–N": 1.03, "C–H": 1.08, "C–O": 1.22, "N–N": 1.29, "C–N": 1.32, "C–C": 1.37}, "neighbours": {"C1": "3 C (1 at 1.37, 1 at 1.46 and 1 at 1.52 Å)", "C2": "2 O at 1.22 and 1.35 Å and 1 C at 1.46 Å", "C3": "2 H at 1.09 Å (107° apart), 1 O at 1.45 Å and 1 C at 1.50 Å (O–C–C 108°)", "C4 and C9": "2 C at 1.37 to 1.52 Å and 1 N at 1.33 to 1.38 Å", "C5": "3 N (1 at 1.32, 1 at 1.33 and 1 at 1.35 Å)", "C6 and C10": "3 H at 1.09 Å and 1 C at 1.49 to 1.50 Å", "C7": "1 H at 1.09 Å, 1 N at 1.33 Å and 1 C at 1.39 Å (N–C–C 123°)", "C8": "1 H at 1.09 Å, 1 N at 1.46 Å and 2 C at 1.52 Å", "C11, C12 and C13": "1 H at 1.08 Å and 2 C at 1.39 Å (C–C–C 118 to 119°)", "H1, H2, H4, H5, H6, H7, H8, H9, H10, H11, H12, H13 and H14": "1 C at 1.08 to 1.09 Å", "H3": "1 N at 1.03 Å, facing 1 N at 1.85 Å (N–H···N 166°)", "O1": "2 C at 1.35 and 1.45 Å (115° apart)", "O2": "1 C at 1.22 Å", "N1": "1 H at 1.03 Å and 2 C at 1.35 and 1.38 Å (C–N–C 120°)", "N2": "2 C at 1.33 Å (118° apart)", "N3": "1 C at 1.32 Å and 1 N at 1.36 Å (C–N–N 105°)", "N4": "2 C at 1.33 and 1.46 Å and 1 N at 1.35 Å", "N5 and N6": "2 N at 1.29 to 1.36 Å (106 to 111° apart)"}, "lowest_mixture_of_other_formulas": [{"formula": "NH4CH2O2N", "space_group": "Ibam", "share_of_atoms": 0.314, "formation_energy_eV_per_atom": -0.731, "structure_is_from": "the Materials Project"}, {"formula": "C", "share_of_atoms": 0.314}, {"formula": "NH3", "space_group": "P2_13", "share_of_atoms": 0.229, "formation_energy_eV_per_atom": -0.365, "structure_is_from": "the Materials Project"}, {"formula": "C3H6N6", "space_group": "P2_1/c", "share_of_atoms": 0.143, "formation_energy_eV_per_atom": -0.23}], "energy_above_that_mixture_meV_per_atom": 248}, "structure": {"cell": {"a": 8.092, "b": 9.233, "c": 9.38, "alpha": 108.51, "beta": 101.31, "gamma": 98.95}, "sites": [["C", "2i", 0.0142, 0.3745, 0.321], ["C", "2i", 0.0473, 0.5078, 0.7348], ["C", "2i", 0.0381, 0.7058, 0.1866], ["C", "2i", 0.0981, 0.7365, 0.6546], ["C", "2i", 0.1344, 0.1741, 0.4554], ["C", "2i", 0.1981, 0.7908, 0.162], ["C", "2i", 0.2163, 0.0898, 0.9786], ["C", "2i", 0.207, 0.3794, 0.3447], ["C", "2i", 0.256, 0.3097, 0.193], ["C", "2i", 0.29, 0.7585, 0.6871], ["C", "2i", 0.3427, 0.1639, 0.9271], ["C", "2i", 0.3822, 0.3946, 0.1505], ["C", "2i", 0.4265, 0.3192, 0.0147], ["H", "2i", -0.0136, 0.784, 0.2718], ["H", "2i", 0.0661, 0.3512, 0.9207], ["H", "2i", 0.1203, 0.929, 0.5777], ["H", "2i", 0.144, -0.0306, 0.9135], ["H", "2i", 0.1699, 0.8915, 0.1332], ["H", "2i", 0.2377, 0.7141, 0.0661], ["H", "2i", 0.2855, 0.4989, 0.4069], ["H", "2i", 0.3055, 0.8334, 0.2671], ["H", "2i", 0.3262, 0.6468, 0.6481], ["H", "2i", 0.3436, 0.8345, 0.6308], ["H", "2i", 0.35, 0.8103, 0.8125], ["H", "2i", 0.3748, 0.1024, 0.8208], ["H", "2i", 0.4464, 0.515, 0.224], ["H", "2i", 0.4727, 0.6198, 0.0202], ["O", "2i", 0.0849, 0.5857, 0.2445], ["O", "2i", 0.1951, 0.4901, 0.7605], ["N", "2i", 0.0379, 0.8427, 0.5954], ["N", "2i", 0.1736, 0.1605, 0.1094], ["N", "2i", 0.2194, 0.0977, 0.5312], ["N", "2i", 0.2479, 0.2857, 0.4405], ["N", "2i", 0.3895, 0.1674, 0.5618], ["N", "2i", 0.409, 0.2789, 0.5075]], "relaxed_in": "r²SCAN+rVV10", "before_relaxation": {"source": "a measured one from the Crystallography Open Database", "space_group": "P-1", "cell": {"a": 8.282, "b": 9.501, "c": 9.604, "alpha": 106.75, "beta": 100.83, "gamma": 100.56}, "sites": [["C", "2i", 0.022, 0.3704, 0.3253], ["C", "2i", 0.0357, 0.5121, 0.7272], ["C", "2i", 0.0519, 0.6969, 0.1926], ["C", "2i", 0.0893, 0.7396, 0.6527], ["C", "2i", 0.1361, 0.1742, 0.4566], ["C", "2i", 0.2054, 0.7776, 0.1671], ["C", "2i", 0.2085, 0.1057, 0.9888], ["C", "2i", 0.2101, 0.3754, 0.3458], ["C", "2i", 0.2571, 0.3105, 0.1988], ["C", "2i", 0.2775, 0.7629, 0.6813], ["C", "2i", 0.3347, 0.1774, 0.9399], ["C", "2i", 0.3846, 0.391, 0.1584], ["C", "2i", 0.4243, 0.3222, 0.0265], ["H", "2i", 0.0112, 0.7667, 0.2649], ["H", "2i", 0.0367, 0.3474, 0.9008], ["H", "2i", 0.103, 0.915, 0.58], ["H", "2i", 0.1472, 0.0075, 0.9294], ["H", "2i", 0.1806, 0.8564, 0.1291], ["H", "2i", 0.2447, 0.7077, 0.0953], ["H", "2i", 0.279, 0.4762, 0.3971], ["H", "2i", 0.292, 0.8217, 0.2602], ["H", "2i", 0.3029, 0.6742, 0.6207], ["H", "2i", 0.3248, 0.8493, 0.6558], ["H", "2i", 0.3256, 0.7802, 0.7856], ["H", "2i", 0.3587, 0.1286, 0.8502], ["H", "2i", 0.4429, 0.4898, 0.2186], ["H", "2i", 0.4891, 0.6263, 0.0034], ["O", "2i", 0.0931, 0.5782, 0.2494], ["O", "2i", 0.1764, 0.4929, 0.7466], ["N", "2i", 0.0325, 0.8454, 0.597], ["N", "2i", 0.1691, 0.1695, 0.1168], ["N", "2i", 0.2157, 0.1017, 0.5336], ["N", "2i", 0.2481, 0.2834, 0.4405], ["N", "2i", 0.3841, 0.1721, 0.5643], ["N", "2i", 0.4058, 0.2802, 0.5085]]}}, "measured": ["Measured at an unlisted temperature: a = 8.282 Å, b = 9.501 Å, c = 9.604 Å, α = 106.75°, β = 100.83° and γ = 100.56° (Rahiman et al., RSC Adv., 2014; COD 7218768). The relaxed volume is 7.9% smaller. In the measured cell, the relaxed fractional coordinates put every atom but H within 0.20 Å of its measured place, and every H within 0.47 Å. A measured place of H is often rough, above all where it was found with X-rays, which hardly see H and put it too near the atom that it is bonded to."], "notes_on_the_results": {"notes": ["DFT reaches this structure both by itself and after a learned potential has taken the relaxation's first steps. No distortion of lower symmetry was looked for, except any that an order of spins or orbitals brings, so the crystal may be unstable against one.", "Its volume ends 8% smaller than in the measured structure from which it began. The calculation leaves out thermal and zero-point expansion.", "The strongest bonds, judged by their lengths, form separate C₁₃H₁₄O₂N₆ groups, and the shortest contact between those is H–N at 1.85 Å. Between atoms other than H it is N–N at 2.87 Å.", "No moments survive from a start with parallel spins.", "The band gap is indirect, from Γ to the zone-boundary point k = (0.5, 0.5, −0.5). The least direct gap lies at the zone-boundary point k = (0.5, 0, 0). Here k is in the reciprocal axes of the conventional cell."]}, "run_times": {"relaxation_and_ground_state": ["The learned potential PET-MAD, first guess at the structure, which DFT may not use (70 atoms): 62 s on 4 vCPUs (AMD EPYC).", "r²SCAN+rVV10 single point, 2 runs (70 atoms, 18 k-points, spin-polarised): 18 to 25 s each on 16 vCPUs (Intel Xeon).", "r²SCAN+rVV10 relaxation, 5 runs (70 atoms): from 13 s (18 k-points, 3 steps) to 55 s (80 k-points, 2 steps) on 16 vCPUs (Intel Xeon), summing to 3.1 min.", "r²SCAN+rVV10 single point with band energies, 2 runs (70 atoms, 18 k-points): 32 s (bands at 77 k-points) and 36 s (bands at 52 k-points) on 16 vCPUs.", "Together these used 83 vCPU-minutes."]}}